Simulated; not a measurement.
{"formula": "BiCoF6", "space_group": "P-1", "property": "altermagnetism and spin splitting", "method": {"name": "r²SCAN+U (U = 2.3 eV on Co)", "program": "dft", "known_error": "Its classing of a given order agreed with a second analysis for all 137 antiferromagnets in our tests, so it is as sure as the calculated order and structure."}, "notes": ["These values belong to the calculated collinear order, which may well not be the real one, and another order would have others.", "The values leave out spin–orbit coupling.", "The remaining notes are on the crystal's structure and ground state.", "In our tests on five chlorides and bromides, the gap in r²SCAN with a U was up to 1.5 eV too narrow. We have tested no fluoride, whose gap may be several eV too narrow.", "r²SCAN+U can choose the wrong magnetic order, or give one to a crystal that really has none.", "With a U, an order of the d orbitals can distort a crystal far more than it really does."], "structure": {"cell": {"a": 5.222, "b": 5.241, "c": 5.745, "alpha": 63.33, "beta": 63.3, "gamma": 60.85}, "sites": [["Bi", "1a", 0, 0, 0], ["Co", "1h", 0.5, 0.5, 0.5], ["F", "2i", 0.1308, 0.4212, 0.7293], ["F", "2i", 0.2794, 0.8718, 0.2689], ["F", "2i", 0.4158, 0.7186, 0.7319]], "relaxed_in": "r²SCAN+U (U = 2.3 eV on Co)", "starting_structure": "a calculated one, made by putting other elements into a structure from the Materials Project or the Crystallography Open Database and relaxing it with the learned potential PET-OMat"}, "values": {"is_altermagnet": false, "largest_spin_moment_within_a_sphere_μB": 3.15}, "ground_state": {"method": "r²SCAN+U", "program": "dft", "energy_above_hull_meV_per_atom": 51, "magnetic_order": "antiferromagnetic"}, "notes_on_the_results": {"notes": ["In the calculated order, spins are opposed in all of the Co–Co pairs at 5.22 Å and in all at 5.24 Å. The real crystal's pattern can be another.", "It isn't an altermagnet, since a translation takes one spin's atoms to the other's, which makes the two spins' bands the same at every k-point. None of the orders that were searched is one.", "The remaining notes are on the crystal's structure and ground state.", "The crystal's relaxation began in space group R-3 with 8 atoms in the primitive cell, and didn't keep that symmetry."]}}